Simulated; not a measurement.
{"formula": "K6Pb2O5", "space_group": "P-1", "property": "effective masses", "method": {"name": "r²SCAN without spin–orbit coupling or phonons, as the bare bands' conductivity masses, averaged over each edge's carriers at 300 K", "program": "The DFT code and BoltzTraP2 26.3.1", "known_error": "We have no test on bands as narrow as its holes', whose masses depend strongly on the functional, and whose real carriers often hop as small polarons, while in our tests the electrons' masses of 12 semiconductors were 8% off HSE06's."}, "notes": ["A carrier's mass is the harmonic mean over directions.", "The distance to the next band is the least at one k-point, among the states within 0.1 eV of the edge.", "A density-of-states mass gives the effective density of states at 300 K, and can lie under the conductivity mass where a band isn't parabolic.", "Coordinates of k are in the reciprocal axes of the conventional cell.", "The remaining notes are on the crystal's structure and ground state.", "The gap in r²SCAN is typically 20 to 30% too narrow, by our tests."], "values": {"electron_mass_mₑ": 1.3, "electron_masses_by_direction_mₑ": {"at 4° from a": 0.67, "at 17° from c": 2.3, "at 17° from the normal to the ac plane": 3.1}, "electron_density_of_states_mass_mₑ": 1.5, "effective_density_of_conduction_states_at_300_K_per_cm3": 4.8e+19, "conduction_bottom_at": "zone-boundary point k = (0.5, 0, 0)", "distance_to_the_next_conduction_band_eV": 0.3, "hole_mass_mₑ": 10, "hole_masses_by_direction_mₑ": {"at 8° from [101]": 5.1, "at 30° from [1−1−1]": 16, "at 17° from the normal to the ac plane": 31}, "hole_density_of_states_mass_mₑ": 8.4, "effective_density_of_valence_states_at_300_K_per_cm3": 6.1e+20, "valence_top_at": "zone-boundary point k = (0.5, 0.5, 0)", "distance_to_the_next_valence_band_eV": 0.01}, "structure": {"cell": {"a": 6.408, "b": 7.6, "c": 12.455, "alpha": 78.82, "beta": 84.11, "gamma": 87.73}, "sites": [["K", "2i", 0.0678, 0.3928, 0.1349], ["K", "2i", 0.0906, 0.8672, 0.1246], ["K", "2i", 0.185, 0.0507, 0.3771], ["K", "2i", 0.1958, 0.5122, 0.378], ["K", "2i", 0.2771, 0.7005, 0.6254], ["K", "2i", 0.4198, 0.407, 0.8835], ["Pb", "2i", 0.2569, 0.2103, 0.6363], ["Pb", "2i", 0.4116, 0.8704, 0.8543], ["O", "2i", 0.0147, 0.242, 0.5265], ["O", "2i", 0.1173, 0.3827, 0.743], ["O", "2i", 0.1467, 0.9483, 0.7446], ["O", "2i", 0.245, 0.6735, 0.9777], ["O", "2i", 0.4212, 0.3067, 0.2422]], "relaxed_in": "r²SCAN", "starting_structure": "a calculated one from the Materials Project"}, "ground_state": {"method": "r²SCAN", "program": "dft", "energy_above_hull_meV_per_atom": 0, "magnetic_order": "none"}, "run_times": {"this_property": ["r²SCAN single point with band energies, 5 runs (26 atoms, 18 k-points): from 12 s (bands at 55 k-points) to 59 s (bands at 320 k-points) on 16 vCPUs (AMD EPYC), summing to 3.8 min.", "BoltzTraP2, band interpolation and Boltzmann transport (26 atoms, 7 bands, 568 irreducible k-points): 5 s on 4 vCPUs (AMD EPYC).", "Together these used 61 vCPU-minutes."]}}